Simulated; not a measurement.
{"formula": "CuSCN", "space_group": "P6_3mc", "property": "point defect", "of": {"defect": "interstitial H"}, "method": {"name": "HSE06 supercell at one k-point, with the atoms held where r²SCAN left them after a search in PBEsol, and corrected for its size", "program": "VASP 6.6.1, with our DFT code for the band gap and the permittivities, and pydefect 0.10.1 for the correction", "known_error": "Hydrogen's levels were 0.09 eV from measured ones on average in eight semiconductors, though in wide gaps it came out deep where a shallow state is also seen; it binds localised holes less deeply than our study in r²SCAN, by up to 2 eV in the widest gaps."}, "notes": ["Charges from +1 to −1 were calculated, in a supercell of 56 atoms whose images lie 10.0 Å apart. There, at one mean-value k-point, away from Γ, VASP relaxed ten defect structures with PBEsol, and then, with r²SCAN, the best at each charge that the defect held. A relaxation stops, often at its first step in the second functional, once it is predicted to gain under 4 meV more in the first or 8 meV in the second, and that gain is counted. One that runs out of steps may have up to 50 meV left. The size correction (after Kumagai and Oba) uses a static permittivity of 4.8 to 6.4 by axis.", "Only its likeliest places were calculated, so a lower one may have been missed. Only the nearest neighbours are listed, so longer bonds may be left out.", "The remaining notes are on the crystal's structure and ground state.", "r²SCAN puts Cu's and Ag's filled d levels too high, so such a compound's gap is typically 0.6 to 1.1 eV too narrow, and can close."], "caution": "Some of these results are doubtful; see the notes after them.", "structure": {"cell": {"a": 3.789, "c": 10.915}, "sites": [["Cu", "2b", "1/3", "2/3", 0], ["C", "2b", "1/3", "2/3", 0.2793], ["N", "2b", "1/3", "2/3", 0.1726], ["S", "2b", "1/3", "2/3", 0.4315]], "relaxed_in": "r²SCAN", "starting_structure": "a calculated one from the Materials Project"}, "values": {"host_band_gap_eV": 3.2, "stable_charges": [1, 0, -1], "transition_levels": [{"charges": "+1/0", "above_valence_band_eV": 0.28, "below_conduction_band_eV": 2.92}, {"charges": "0/-1", "above_valence_band_eV": 1.11, "below_conduction_band_eV": 2.09}]}, "ground_state": {"method": "r²SCAN", "program": "our DFT code", "energy_above_hull_meV_per_atom": 286, "magnetic_order": "none"}, "notes_on_the_results": {"notes": ["VASP then ran HSE06 on four of the defect's structures and on the perfect cell, with the atoms held. Those are the states that were stable in r²SCAN or might become so, and the hybrid hasn't tested any other charge. The valence-band top is the perfect cell's highest level, moved by r²SCAN's step from its k-point to the true top, and the gap of 3.2 eV is HSE06's by our DFT code.", "As the Fermi level rises through the gap, the defect's charge goes from +1 to 0, then −1. (+1/0) lies 0.28 eV above the valence-band top and 2.92 eV below the conduction-band bottom. (0/−1) lies 1.11 eV above the valence-band top and 2.09 eV below the conduction-band bottom.", "Counting from the valence-band top, the study from r²SCAN's energies, in the same gap, has (+1/0) unsettled at 0.08 eV; (0/−1) at 1.17 eV. That study's energy at a charge of 0 isn't plain r²SCAN's, whose self-interaction tends to spread a carrier. The trapped hole's energy is taken from its orbital, as calculated in the same structure without that carrier.", "At a charge of +1, it has 1 N at 1.04 Å. At a charge of 0, with one unpaired electron and 51% of the atoms' spin on one N, it has 1 C at 1.10 Å. At a charge of −1, it has 1 C at 1.10 Å.", "At a charge of 0, HSE06 leaves a force of 1.3 eV/Å, net of any in the perfect cell, on an atom, so that state might gain up to some tenths of an eV by relaxing. With self-interaction taken out, the study in r²SCAN traps a hole 1.17 eV from the valence-band top, at a charge of 0. Methods can differ by half an eV or more on such a carrier, even on one structure.", "HSE06 often makes so wide a gap too narrow, by a few tenths of an eV or, in the widest, by over 2 eV, so levels may lie further from one edge or both than is given, and one just inside the true gap may be missed."]}, "run_times": {"this_property": ["Our DFT code, r²SCAN single point (8 atoms, 108 k-points): 6 s on 4 vCPUs (Intel Xeon 6975P-C).", "Our DFT code, HSE06 single point with band energies (8 atoms, 108 k-points, bands at 2 k-points): 28 s on 16 vCPUs (AMD EPYC).", "Our DFT code, r²SCAN single point with band energies (8 atoms, 192 k-points, bands at 4 k-points): 6 s on 4 vCPUs (Intel Xeon 6975P-C).", "Our DFT code, r²SCAN DFPT Γ-point phonons, permittivity and Born charges with their ground state (8 atoms, 147 k-points, further k-points of its own for the field's response): 1.9 min on 4 vCPUs (Intel Xeon Platinum 8259CL).", "pydefect, finite-size charge corrections, 18 runs: 1 to 6 s each on 4 vCPUs, summing to 52 s.", "Its runs, timed or not, include those on the perfect crystal, and the semilocal search for the defect's structures."]}}